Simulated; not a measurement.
{"property": "adsorption energy", "adsorbate": "NiCp2", "adsorbate_name": "bis(cyclopentadienyl)nickel", "adsorbate_formula": "C10H10Ni", "surface": "bare NiSi(010), in the setting Pnma, whose b is the shortest axis", "series": ["Adsorption of compounds of Ni on bare NiSi(010), in the setting Pnma, whose b is the shortest axis, changing the ligands", "Adsorption of the compounds MCp2 on bare NiSi(010), in the setting Pnma, whose b is the shortest axis, changing the central atom M", "Adsorption of NiCp2 on bare silicides and aluminides, changing the compound"], "definition": "The energy of the slab with one adsorbate, less those of the relaxed clean slab and the free adsorbate, so that a negative one means binding. It has no zero-point, thermal or spin–orbit term.", "method": "Plane-wave PAW DFT, with a dipole correction and Gaussian smearing of 0.2 eV, extrapolated to none. r²SCAN+rVV10 relaxed the slabs at a cutoff of 570 eV with a shifted 2×2 mesh, and their energies are single points with a shifted 3×3 mesh. rev-vdW-DF2 and vdW-DF2 each relaxed the lowest structure and its references again, with no search of its own (so a looser form may be lower in it) and with the slab scaled to its own lattice, at 510 eV (570 for vdW-DF2). The free adsorbate is in a box, at Γ with 0.01 eV of smearing, relaxed from a conformer that the learned potential OrbMol chose. The DFT code's cutoffs are the middle of a smooth edge, and its single points have its search for lower electronic states. The slab's runs have no spin, and that with the adsorbate was tested for a magnetic state.", "slab": "The slab was cut from the bulk crystal, with 5 atomic layers. The lowest 2 are held at the bulk's places. Its cell has 40 Ni and 40 Si, and one adsorbate on one side, which is 0.89 per nm².", "search": "The learned potential PET-MAD with D3 and another learned potential proposed poses from 240 starts and 48 further moves. DFT took a few steps in 14 trials, and went on to relax 4. The search was for the whole molecule, and didn't look for its reactions, whose products may lie much lower. A further search with PET-MAD, from 80 more starts, let the molecule's ligands slip on its metal, and DFT's trials include its best whole poses. Starts were put in contact, so a barrier may lie between the gas and a structure here.", "known_errors": "This sort of face wasn't checked against measurements. On others r²SCAN+rVV10 mostly bound small adsorbates too strongly, with mean errors of 23% for atoms, radicals and CO on bare metals, 31% for other molecules there and 41% on bare conducting compounds. Against the RPA on its own structures, on Cu, Ru, Mo and TiN, r²SCAN+rVV10 bound molecules more strongly by 0.42 eV on average (44%, in 38 cases), and atoms and radicals by 0.45 eV (12%, in 17). rev-vdW-DF2 did so by 21% and 13%. In 70 random cases, two searches that were at least as thorough as this one differed by over 0.05 eV in five (by up to 1.2 eV, or about 50%), and in a sixth only one of them found a minimum with the molecule whole. So a lower structure is missed in a few per cent or more. In 25 cases, 1.3 to 2 times the area moved the energy by 0.02 eV on average (1%), and 0.19 at most. On ten metallic faces two more held layers moved CO's and O's energies by 0.06 eV on average (2%), and by 0.13 at most.", "notes": ["A ligand has slipped or loosened, so that 8 of the molecule's 10 Ni–C bonds are still near a normal length.", "This five-layer slab takes a (1×2) distortion of up to 0.5 Å, which is calculated and not a measured one, and an adsorbate can change it.", "The energies here count from a higher, metastable form."], "doubts": ["Some of these results are doubtful; see the notes after them."], "adsorption_energy_eV": {"r²SCAN+rVV10": -2.11, "rev-vdW-DF2": -2.13, "vdW-DF2": -1.22}, "agreement": "The 3 functionals agree on the sign. They span 0.91 eV, or 43% of r²SCAN+rVV10's value.", "in_r²SCAN+rVV10": {"geometry": {"about": "A bond here is a distance within 0.4 Å of the sum of two covalent radii, or 0.3 Å with H.", "binding": "2 of its C are each bonded to 1 Si of the surface. Within the adsorbate 1 Ni–C bond opened.", "bonds_to_the_surface": {"adsorbate C (which had bonds to 2 C, 1 H and 1 Ni) to surface Si": {"ang": [1.94, 1.96], "bond_index_ICOBI": [0.77, 0.78]}}, "height_of_its_lowest_C_over_the_outermost_Ni_and_Si_ang": 1.85, "its_most_changed_bonds_free_and_adsorbed_ang": {"Ni–C": [[2.168, 2.796], [2.168, 2.752], [2.168, 1.903], [2.168, 1.972]], "C–C": [[1.421, 1.569], [1.421, 1.515], [1.421, 1.511], [1.421, 1.445]], "C–H": [[1.079, 1.095], [1.079, 1.091], [1.079, 1.086], [1.079, 1.086]]}, "largest_move_in_the_slab_but_for_H_ang": {"Si": 0.25}, "shortest_distance_to_its_periodic_images_ang": 5.95}, "parts_of_the_energy_eV": {"straining_the_slab": 0.25, "straining_the_adsorbate": 2.66, "between_its_periodic_images_without_the_slab": 0.0, "joining_the_two_in_those_shapes": -5.02}, "rVV10's_term_within_the_whole_eV": -0.56, "bader_charges_e": {"net_on_the_adsorbate's_atoms": -1.2, "at_its_closest_bonds_before_and_after": {"adsorbate C (which had bonds to 2 C, 1 H and 1 Ni)": [-0.12, -0.6], "surface Si": [0.27, 0.91]}}, "dipole_of_the_free_adsorbate_debye": 0.0, "work_function_clean_and_covered_eV": [4.81, 4.24], "moments_muB": {"free_adsorbate": 2.0, "clean_slab": 0.0, "slab_with_the_adsorbate": 0.0, "of_which_on_the_adsorbate_by_hirshfeld": 0.0}, "other_relaxed_structures": [{"binding": "Its Ni is bonded to 1 Ni and 1 Si of the surface; 1 of its C is bonded to 1 Si of the surface. Within the adsorbate 4 Ni–C bonds opened and 1 Ni–H bond formed.", "closest_bonds": ["adsorbate Ni (which had bonds to 10 C) to surface Si, 2.25 Å", "adsorbate C (which had bonds to 2 C, 1 H and 1 Ni) to surface Si, 1.96 Å"], "energy_from_the_same_zero_eV": -2.1}, {"binding": "2 of its C are each bonded to 1 Si of the surface. Within the adsorbate 1 Ni–C bond opened.", "closest_bonds": ["adsorbate C (which had bonds to 2 C, 1 H and 1 Ni) to surface Si, 1.95 Å", "adsorbate C (which had bonds to 2 C, 1 H and 1 Ni) to surface Si, 1.96 Å"], "energy_from_the_same_zero_eV": -2.05}, {"binding": "Its Ni is bonded to 1 Si of the surface; 2 of its C are each bonded to 1 Si of the surface. Within the adsorbate 6 Ni–C bonds opened and 1 Ni–H bond formed.", "closest_bonds": ["adsorbate Ni (which had bonds to 10 C) to surface Si, 2.16 Å", "adsorbate C (which had bonds to 2 C, 1 H and 1 Ni) to surface Si, 1.93 Å"], "energy_from_the_same_zero_eV": -1.94}], "structure": {"about": "In Å, from the slab's nearest atom, with z along the outward normal.", "cell_ang": [[10.179, 0.0, 0.0], [0.0, 11.095, 0.0], [0.0, 0.0, 28.0]], "adsorbate": ["Ni -1.88 -0.12 4.04", "C -1.61 -1.49 5.58", "C -0.65 -0.45 5.67", "C -1.36 0.79 5.87", "C -2.74 0.50 5.91", "C -2.90 -0.89 5.68", "H -1.40 -2.54 5.43", "H 0.42 -0.56 5.61", "H -0.91 1.76 5.98", "H -3.54 1.22 6.03", "H -3.84 -1.42 5.62", "C -2.72 -0.73 2.36", "C -1.67 -1.63 1.75", "C -0.39 -0.72 1.75", "C -0.85 0.52 2.48", "C -2.29 0.64 2.35", "H -3.76 -1.02 2.38", "H -1.49 -2.51 2.37", "H 0.47 -1.21 2.21", "H -0.20 1.38 2.61", "H -2.91 1.53 2.39"], "nearest_atoms_of_the_slab": ["Si 0.00 0.00 0.00", "Si -2.34 -2.41 0.08", "Ni -1.63 1.62 0.00", "Ni -4.12 2.32 -0.20", "Si -4.99 0.15 -0.11", "Ni 0.94 2.25 -0.20", "Ni -1.59 -4.74 -0.18", "Ni -1.48 -0.90 -1.57", "Si 2.63 -2.57 -0.10", "Si -2.35 3.86 -0.10", "Ni 0.91 -3.97 -0.12", "Ni 1.04 -1.54 -1.52", "Si -0.62 -3.12 -1.53", "Ni -4.08 -3.92 -0.09", "Ni -4.01 -1.49 -1.41"]}}, "as_the_other_functionals_relaxed_it": {"rev-vdW-DF2": {"lattice_longer_by_percent": 0.9, "binding": "2 of its C are each bonded to 1 Si of the surface. Within the adsorbate 2 Ni–C bonds opened.", "bond_from_its_C_to_Si_ang": 1.95, "clean_slab's_largest_move_from_r²SCAN+rVV10's_scaled_one_ang": 0.5}, "vdW-DF2": {"lattice_longer_by_percent": 4.0, "binding": "2 of its C are each bonded to 1 Si of the surface. Within the adsorbate 2 Ni–C bonds opened.", "bond_from_its_C_to_Si_ang": 1.99, "clean_slab's_largest_move_from_r²SCAN+rVV10's_scaled_one_ang": 0.5}}, "orbital_levels_from_the_vacuum_eV": {"about": "An empty level within 1.2 eV of the vacuum is left out.", "r²SCAN+rVV10": {"free_adsorbate": {"highest_filled": -4.05, "lowest_empty": -2.15}}}, "notes_on_the_results": {"doubts": ["It counts as whole, but has 2 Ni–C bonds stretched by over 18%, and so has gone part of the way to a reaction."]}, "runs_below": "They are those on the slab with its adsorbate, and any that ran out of memory. The references' had like inputs, and are left out with their warnings. The first steps were stopped after six on purpose, which the DFT code can call a failure.", "run_times": ["relaxations with a learned potential, and not DFT (101 atoms): 51 s on one shared H100.", "search for poses with the learned potential PET-MAD-S 1.6.0 and D3, 2 runs (101 atoms): 971 to 1,537 s each on 16 vCPUs (AMD EPYC).", "r²SCAN+rVV10 first steps from several poses in the DFT code, 4 runs (101 atoms): 1,112 to 2,314 s each on 8 vCPUs (AMD EPYC).", "run in the DFT code that needed more memory, 2 runs: 2,203 to 3,203 s each on 8 vCPUs (AMD EPYC).", "r²SCAN+rVV10 relaxation, 2 runs (101 atoms): 1,155 to 1,393 s each on 16 vCPUs (AMD EPYC).", "r²SCAN+rVV10 relaxation, 2 runs (101 atoms): 1,501 to 1,884 s each on 8 vCPUs (AMD EPYC).", "r²SCAN+rVV10 single point (101 atoms): 1,006 s on 16 vCPUs (AMD EPYC).", "r²SCAN+rVV10 single point, 3 runs (101 atoms): 417 to 484 s each on 8 vCPUs (AMD EPYC).", "rev-vdW-DF2 relaxation (101 atoms): 897 s on 8 vCPUs (AMD EPYC).", "rev-vdW-DF2 single point (101 atoms): 107 s on 8 vCPUs (AMD EPYC).", "vdW-DF2 relaxation (101 atoms): 1,680 s on 8 vCPUs (AMD EPYC).", "vdW-DF2 single point (101 atoms): 188 s on 8 vCPUs (AMD EPYC)."]}